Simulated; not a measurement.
{"formula": "YVO4", "space_group": "P4/nbm", "property": "electric field gradients and quadrupole couplings", "method": {"name": "r²SCAN", "program": "dft", "known_error": "In our tests on 74 crystals, 83 quadrupole couplings of various elements lay typically 10% from the measured ones, and within 25% four times in five, though small ones can be far off."}, "notes": ["The gradients are for atoms at rest. Vzz is the tensor's principal value of largest size. A coupling is the size of eQVzz/h, for the isotope's tabulated quadrupole moment Q (Stone, IAEA, INDC(NDS)-0833, 2021).", "The remaining notes are on the crystal's structure and ground state.", "In our tests on thirteen oxides of pentavalent V, the gap in r²SCAN was from 13% narrower than the measured one to 30% wider, and more often wider."], "structure": {"origin_choice": 2, "cell": {"a": 5.442, "c": 4.735}, "sites": [["Y", "2a", 0.25, 0.25, 0], ["V", "2d", 0.75, 0.25, 0.5], ["O", "8m", 0.0795, 0.9205, 0.2618]], "relaxed_in": "r²SCAN", "starting_structure": "a calculated one from the Open Quantum Materials Database"}, "values": {"sites": {"Y": {"Vzz_1e21_V_per_m2": 5.77, "asymmetry": 0.0}, "V": {"Vzz_1e21_V_per_m2": -7.77, "asymmetry": 0.0, "Vzz_axis": "along c", "isotope": "51V", "quadrupole_coupling_size_MHz": 9.76, "highest_NQR_line_MHz": 2.09}, "O": {"Vzz_1e21_V_per_m2": -4.0, "asymmetry": 0.68, "isotope": "17O", "quadrupole_coupling_size_MHz": 2.48, "highest_NQR_line_MHz": 0.691}}}, "ground_state": {"method": "r²SCAN", "program": "dft", "energy_above_hull_meV_per_atom": 77, "magnetic_order": "none"}, "notes_on_the_results": {"notes": ["By Löwdin's projections, V's d orbitals hold 3.21 electrons, and dxy + dx²−y² − (dxz + dyz)/2 − dz² is −0.13, with z along the axis of Vzz. These counts move charge from anions to cations, so they compare only between sites with like neighbours, and to about 0.03 electron. A positive imbalance makes Vzz more positive, but uneven p orbitals, which aren't counted, often outweigh it.", "The remaining notes are on the crystal's structure and ground state.", "The crystal's relaxation began in space group P2/c with 12 atoms in the primitive cell, and ended within 0.03 Å of the higher symmetry of space group P4/nbm.", "The crystal lies 77 meV per atom above another structure of this formula, a measured one (COD 9009764) in space group I4_1/amd."]}, "run_times": {"this_property": ["r²SCAN single point with electric field gradients (12 atoms, 250 k-points): 9 s on 4 vCPUs (AMD EPYC).", "r²SCAN single point (12 atoms, 250 k-points): 9 s on 4 vCPUs (AMD EPYC).", "Together these used 72 vCPU-seconds."]}}